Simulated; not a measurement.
{"formula": "HoNiSb", "space_group": "F-43m", "property": "relaxed structure and ground state", "method": {"name": "optB88-vdW", "program": "VASP 6.6.1", "in_general": "The crystal is relaxed with density functional theory in VASP, a plane-wave PAW code, using optB88-vdW, a nonlocal van der Waals functional, with spin. DFT starts from a learned potential's guess (PET-MAD or PET-OMat) where that lies near the starting structure, and from the starting structure too where the guess goes far. A few collinear magnetic orders are tried wherever a moment survives, and the relaxation keeps the starting symmetry unless such an order lowers it. All this is at 0 K, for perfectly ordered crystals, without zero-point energy, spin–orbit coupling or a Hubbard U. VASP gives the energies, forces and stresses, and our own optimiser moves the atoms and the cell, with the stress corrected for the finite cutoff.", "caveats": ["Holding 4f in the core can leave false steps in formation energy against La and Lu, which keep it in the valence. We haven't measured them in optB88-vdW. A frozen 4f shell overstates the lanthanides' contraction. In our r²SCAN tests against measured cells, insulators' volumes were typically 2% too large with Pr or Nd and 1 to 2% too small with Dy to Tm, against 0.5% too large with Y, La or Lu.", "Our PAW files hold the 4f electrons of Ho in the core, as those of a trivalent ion, so its 4f moments and levels are left out unless a method treats that shell by name."]}, "notes": ["Ho is calculated as trivalent, with its 4f electrons held in the core, so their moment and levels are left out.", "Holding 4f in the core can leave false steps in formation energy against La and Lu, which keep it in the valence. We haven't measured them in optB88-vdW. A frozen 4f shell overstates the lanthanides' contraction. In our r²SCAN tests against measured cells, insulators' volumes were typically 2% too large with Pr or Nd and 1 to 2% too small with Dy to Tm, against 0.5% too large with Y, La or Lu."], "structure": {"cell": {"a": 6.321}, "sites": [["Ho", "4a", 0, 0, 0], ["Ni", "4c", 0.25, 0.25, 0.25], ["Sb", "4b", 0.5, 0.5, 0.5]], "relaxed_in": "optB88-vdW", "starting_structure": "a measured one from the Crystallography Open Database", "before_relaxation": {"space_group": "F-43m", "cell": {"a": 6.29}, "sites": [["Ho", "4a", 0, 0, 0], ["Ni", "4c", 0.25, 0.25, 0.25], ["Sb", "4b", 0.5, 0.5, 0.5]]}}, "values": {"volume_Å3_per_atom": 21.05, "density_g_per_cm3": 9.08, "formation_energy_eV_per_atom": -0.93, "band_gap_eV": 0.27, "least_direct_gap_eV": 1.15, "magnetic_order_without_4f_moments": "none"}, "measured": ["Measured at an unlisted temperature: a = 6.290 Å (Proc. Rare Earth Res. Conf., 11th 2, 642, 1974; COD 1537832). The relaxed volume is 1.5% larger."], "notes_on_the_results": {"notes": ["Relaxed HoNiSb: space group F-43m, 3 atoms in the primitive cell, 21.05 Å³ per atom, 9.08 g/cm³", "Neighbours: Ho has 4 Ni at 2.74 Å and 6 Sb at 3.16 Å. Ni has 4 Ho at 2.74 Å and 4 Sb at 2.74 Å. Sb has 4 Ni at 2.74 Å and 6 Ho at 3.16 Å.", "Formation energy: −0.930 eV per atom, from hcp Ho (space group P6_3/mmc), ferromagnetic fcc Ni (space group Fm-3m) and rhombohedral Sb (space group R-3m).", "Magnetism: no moments survive from a start with parallel spins. Ho's 4f moment is left out, since its 4f electrons are held in the core.", "Band gap (optB88-vdW): 0.27 eV, indirect, from Γ to X. The least direct gap is 1.15 eV, at a point near k = (0.14, 0.04, 0.01). Here k is in the reciprocal axes of the conventional cell."]}, "run_times": {"this_calculation": ["The learned potential PET-OMat, first guess at the structure, which DFT may not use (3 atoms): 7 s on 4 vCPUs (Intel Xeon).", "VASP, optB88-vdW single point, 5 runs (3 atoms): from 13 s (5×5×5 k-mesh, light settings) to 88 s (4×4×4 k-mesh, spin-polarised, light settings) on 16 vCPUs, summing to 3.0 min.", "The learned potential PET-OMat, finite-difference Hessian to precondition DFT's relaxation (3 atoms): 11 s on 4 vCPUs (AMD EPYC).", "VASP, optB88-vdW relaxation (3 atoms, 5×5×5 k-mesh, 3 steps): 53 s on 16 vCPUs (Intel Xeon).", "VASP, optB88-vdW single point with band energies (3 atoms, 7×7×7 k-mesh, bands at 99 k-points): 59 s on 16 vCPUs (Intel Xeon).", "Together these used 79 vCPU-minutes."]}}